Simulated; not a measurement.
{"material": "amorphous La₆₉Zr₃₁ oxide", "nominal_atomic_percent": {"La": 25.99, "O": 62.34, "Zr": 11.68}, "how_its_cells_were_made": "The learned potential PET-MAD-S 1.6 cooled 6 melts of about 100 atoms (starting temperature 4000 to 4400 K) at 88 to 97 K/ps, with its pressure corrected to DFT's, to 45% of their starting temperature, and then to 300 K in a few ps. VASP, in r²SCAN+rVV10 without spin, then relaxed each glass's atoms and volume at 0 K. Springs kept the hot anions from pairing. So fast a quench leaves more disorder than a real glass has, and the composition may really crystallise or unmix.", "cell": "Number 4 of 6. One cell's values scatter about the glass's.", "atoms_in_the_cell": {"La": 26, "O": 63, "Zr": 12}, "structure": {"method": "A learned potential's quench, last relaxed in r²SCAN+rVV10 by our DFT code.", "cubic_cell_side_angstrom": 11.688, "positions_angstrom": {"La": [[0.17, 7.13, 6.19], [6.69, 4.12, 1.17], [2.4, 6.18, 2.01], [9.98, 10.43, 5.53], [1.1, 10.11, 7.98], [3.4, 0.95, 5.43], [10.28, 10.17, 10.44], [8.89, 1.63, 11.4], [2.86, 9.77, 0.18], [7.28, 0.86, 7.15], [8.41, 10.08, 1.85], [4.56, 6.56, 10.73], [2.21, 9.35, 3.96], [11.25, 3.81, 1.7], [10.41, 7.33, 2.77], [4.16, 6.95, 6.16], [9.36, 4.24, 6.17], [4.58, 1.54, 10.54], [4.54, 9.93, 7.71], [0.37, 7.21, 10.8], [5.6, 7.58, 2.65], [6.56, 9.91, 10.32], [6.83, 4.3, 8.96], [2.4, 4.05, 8.23], [2.73, 2.09, 2.17], [8.54, 1.91, 3.66]], "O": [[7.52, 0.65, 1.98], [9.72, 6.01, 10.19], [10.4, 9.72, 3.22], [7.76, 8.58, 4.04], [6.32, 6.09, 4.94], [3.51, 8.37, 2.15], [0.4, 9.4, 5.82], [6.45, 8.72, 6.47], [2.51, 2.15, 9.52], [9.09, 2.98, 8.8], [10.49, 5.61, 7.62], [11.13, 8.23, 8.67], [10.69, 3.32, 4.28], [6.89, 8.36, 0.58], [4.96, 2.11, 1.19], [8.38, 8.41, 9.78], [4.45, 8.92, 4.76], [4.53, 4.65, 9.36], [4.06, 0.23, 3.25], [1.0, 9.59, 10.46], [5.42, 11.47, 6.03], [10.3, 11.35, 0.89], [8.98, 2.98, 1.54], [9.1, 11.52, 8.21], [8.21, 11.06, 11.23], [11.66, 3.08, 8.02], [5.08, 11.13, 0.14], [4.5, 8.82, 9.91], [3.72, 5.94, 4.09], [0.07, 6.1, 1.29], [10.95, 3.13, 11.03], [2.57, 0.63, 0.06], [9.35, 8.34, 6.65], [2.88, 11.32, 7.27], [1.86, 3.41, 0.38], [6.95, 3.21, 6.39], [4.11, 3.01, 4.3], [1.38, 0.67, 4.06], [0.93, 7.35, 3.83], [11.62, 0.35, 6.75], [2.68, 8.42, 7.25], [6.12, 10.11, 2.77], [7.84, 11.42, 5.02], [1.9, 5.64, 6.32], [7.85, 6.09, 7.44], [1.78, 2.73, 5.89], [4.88, 5.78, 1.27], [1.64, 4.09, 3.15], [0.88, 5.25, 9.58], [6.85, 3.52, 3.47], [2.5, 7.23, 11.55], [8.38, 6.07, 1.62], [9.89, 8.33, 0.49], [6.82, 2.76, 10.78], [0.4, 1.56, 1.5], [4.27, 4.51, 6.46], [10.48, 0.57, 3.95], [9.59, 1.87, 6.21], [5.76, 0.11, 8.91], [1.39, 10.21, 2.0], [6.9, 5.75, 10.77], [9.56, 6.3, 4.87], [11.32, 0.63, 9.85]], "Zr": [[9.34, 7.27, 8.43], [0.02, 1.78, 5.17], [2.6, 4.36, 4.88], [1.14, 1.87, 11.0], [8.32, 7.04, 11.59], [6.26, 10.03, 4.82], [10.78, 4.34, 9.38], [10.47, 1.38, 8.12], [5.53, 0.25, 1.9], [7.87, 7.31, 5.63], [11.58, 11.46, 2.38], [5.74, 4.12, 5.04]]}}, "density": {"method": "The volume that VASP's r²SCAN+rVV10 gave after the learned potential's quench.", "known_error": "It was 4% from the measured density (root mean square) in 45 oxide glasses and dense films.", "g_per_cm3": 5.94}, "thermal_conductivity": {"method": "Calculated by the harmonic theory of Allen and Feldman, in r²SCAN+rVV10 without spin, by our plane-wave PAW DFT code. That relaxed the cell's atoms again at its volume, to 0.003 eV/Å, and found its force constants by perturbation theory, at 500 eV and Γ. They were interpolated to 4×4×4 wavevectors, with the long-ranged forces of the Born charges. A mode's diffusivity sums its couplings to the others by the heat flux, and we gave that sum's delta function a Gaussian's standard deviation of 0.87 meV, which is four spacings of the lower half of the modes. The modes have Bose–Einstein statistics, and the structure is frozen at every temperature. Anharmonicity, the long free paths of sound waves, any electrons' heat and a film's interfaces are left out.", "known_error": "It usually reads low, and it failed its check on films. For about 55 bulk oxide glasses at room temperature, it gave a median 0.8 of the measured value, and 0.65 to 1.1 for eight in ten. About a quarter of those were measured as diffusivities, which we multiplied by our own heat capacities. For 19 oxide and nitride films the median was 0.8 too, but that range was 0.5 to 1.6, and it predicted the changes between one laboratory's films no better than assuming none. In–Zn and In–Ga–Zn oxides read 0.45 to 0.75, and no oxide of Hf or Zr could be checked. Other temperatures are nearly unchecked, and the cold values can be much lower still, as Si₃N₄'s was at 100 K.", "cautions": ["Some of these results are doubtful; see the notes after them."], "at_300_k_w_per_m_k": 0.734, "along_x_y_and_z_at_300_k_w_per_m_k": [0.778, 0.727, 0.697], "by_temperature_w_per_m_k": {"100 K": 0.414, "150 K": 0.548, "200 K": 0.637, "250 K": 0.695, "300 K": 0.734, "400 K": 0.78, "500 K": 0.804, "600 K": 0.818}, "notes_on_the_results": {"cautions": ["In this cell, the Bragg reflections are near or over our limit for a glass, so there may be some crystalline order.", "In this cell, some interpolated modes away from Γ are imaginary, and are left out."]}}, "dielectric_response": {"method": "Perturbation theory in r²SCAN+rVV10 by our DFT code, on a shifted 2×2×2 mesh, with the ions' part from the harmonic modes at Γ. One soft mode can dominate that part in a cell.", "known_error": "These weren't themselves checked against measurements. In 356 oxide cells both constants were a median 2% above those of a method in VASP, whose static constant erred by about 25% against measured oxides. That one was 1.6 to 1.8 times too high for five of nine films with much La or Zr, and only 0.4 to 0.6 of the four highest measured constants, those of Nb₂O₅, SrTa₂O₆, LaLuO₃ and a bismuth borate.", "electronic_dielectric_constant": 4.31, "static_dielectric_constant": 26.0, "mean_born_charges_e": {"La": 4.12, "O": -2.62, "Zr": 4.84}}, "run_times": ["r²SCAN+rVV10 relaxation, perturbation theory with a field and Allen–Feldman sums in our DFT code (101 atoms): 804 s on 16 vCPUs (AMD EPYC)."]}